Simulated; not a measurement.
{"formula": "Pd3Pt2", "space_group": "I4/mmm", "property": "Bader charges", "method": {"name": "r²SCAN, with Bader's analysis of the density", "program": "our DFT code", "known_error": "In our tests on over 100 crystals, our DFT code's and VASP's mean charges of an element differed by 0.01 e in the median, and by about 0.3 e at most, in perchlorates, where our DFT code's match a calculation with all the electrons."}, "notes": ["Sites are numbered by element in the order of the structure's list, and are given only where an element's atoms differ by 0.05 e or more.", "A Bader charge is not an oxidation state: in a salt it's usually smaller, and in an alloy it also counts how the atoms share the space.", "Our own script averages the atoms' charges, and gives any maximum of the density on a bond between two like atoms of a non-metal or metalloid to those atoms.", "Electrons between the atoms, as in an electride, count as an atom's unless the density has a maximum there.", "The values leave out spin–orbit coupling.", "The remaining notes are on the crystal's structure and ground state.", "The magnetic orders were compared without spin–orbit coupling, which is strong on Pt, and can change which is lowest."], "caution": "The crystal's structure or ground state is in some doubt; see the notes after the results.", "structure": {"cell": {"a": 2.766, "c": 19.708}, "sites": [["Pd", "2a", 0, 0, 0], ["Pd", "4e", 0, 0, 0.2001], ["Pt", "4e", 0, 0, 0.4]], "relaxed_in": "r²SCAN", "starting_structure": "a calculated one from the Alexandria database"}, "values": {"mean_charges_e": {"Pd": 0.09, "Pt": -0.14}, "charges_of_unlike_sites_e": {"Pd1": 0.15, "Pd2": 0.06}, "mean_basin_volumes_Å3": {"Pd": 14.3, "Pt": 16.3}}, "ground_state": {"method": "r²SCAN", "program": "our DFT code", "energy_above_hull_meV_per_atom": 12, "magnetic_order": "ferromagnetic"}, "notes_on_the_results": {"notes": ["The remaining notes are on the crystal's structure and ground state.", "DFT often gives a metal weak moments that the real one lacks, so this one's may not be real.", "Spin–orbit coupling takes the ground state's largest spin moment from 0.44 to 0.26 μB."]}, "run_times": {"this_property": ["Our DFT code, r²SCAN single point with Bader charges (5 atoms, 1,323 k-points, spin-polarised): 59 s on 4 vCPUs (AMD EPYC)."]}}